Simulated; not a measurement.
{"formula": "MgIn2Te4", "space_group": "I-42m", "property": "orbital make-up of the electronic states", "method": {"name": "r²SCAN+rVV10, with Löwdin's projections of the states", "program": "our DFT code", "known_error": "In our tests on 61 crystals, our DFT code and VASP agreed within 0.05 eV on a centre and 1 point on a share nine times in ten, but another choice of orbitals often changes a share by 10 to 60% of itself, and typically moves a centre by 0.1 eV, or by 0.3 for an early metal's d and 0.7 for a metal's p."}, "notes": ["Our DFT code projects the states on free atoms' orbitals, made orthogonal by Löwdin's method, and our own script averages over energy, so counts and shares are approximate.", "A shell's centre is the mean energy of the middle 80% of its filled states, over all its element's atoms, and its marks are the means around their 10% and 90% points. Its count includes its share of the bonds, so a formally empty shell has one too.", "Energies are from the valence-band top, and states are counted down to −17 eV. A shell may have gaps between its marks, so its centre is a mean and needn't be a level. Weight in a distant band can pull a mark far out, and the centre too.", "The shares of the highest filled and the lowest empty state are means over any states that are degenerate with them. Those within 0.3 eV can differ, since a flatter band nearby can outweigh that state.", "The rest of the states lies in shells that aren't named, such as most elements' outer s, or in no orbital, as between the atoms. Most metals' empty p shells aren't projected on, so their neighbours' counts and shares take in part of that weight.", "These states are calculated without spin–orbit coupling, which would split In 5p and Te 5p.", "The remaining notes are on the crystal's structure and ground state.", "Without spin–orbit coupling, a narrow gap in r²SCAN+rVV10 of a compound of Sb, Te, Hg or Tl can be too wide as well as too narrow.", "With spin–orbit coupling a gap in r²SCAN+rVV10 is usually too narrow, so it needn't be nearer the real one than the gap without."], "values": {"filled_shells": {"In 5s": {"electrons_per_atom": 1.1, "centre_eV": -5.8, "lower_mark_eV": -11.0, "upper_mark_eV": -3.9}, "In 5p": {"electrons_per_atom": 1.7, "centre_eV": null, "lower_mark_eV": null, "upper_mark_eV": -1.3}, "Te 5s": {"electrons_per_atom": 1.8, "centre_eV": -10.57, "lower_mark_eV": -11.2, "upper_mark_eV": -7.4}, "Te 5p": {"electrons_per_atom": 4.6, "centre_eV": -1.94, "lower_mark_eV": -4.3, "upper_mark_eV": -0.5}}, "shares_within_0.3_eV_of_the_valence_band_top_percent": {"Te 5p": 93, "In 5p": 3, "Te 5s": 2, "the rest": 2}, "shares_within_0.3_eV_of_the_conduction_band_bottom_percent": {"Te 5p": 41, "In 5s": 40, "Te 5s": 7, "In 5p": 5, "the rest": 7}, "shares_of_the_highest_filled_state_percent": {"Te 5p": 96, "In 5p": 1, "Te 5s": 1, "the rest": 2}, "shares_of_the_lowest_empty_state_percent": {"In 5s": 44, "Te 5p": 35, "Te 5s": 13, "the rest": 7}}, "structure": {"cell": {"a": 6.239, "c": 12.61}, "sites": [["Mg", "2a", 0, 0, 0], ["In", "4d", 0, 0.5, 0.25], ["Te", "8i", 0.227, 0.227, 0.3871]], "relaxed_in": "r²SCAN+rVV10", "starting_structure": "a calculated one from the Materials Project"}, "ground_state": {"method": "r²SCAN+rVV10", "program": "our DFT code", "energy_above_hull_meV_per_atom": 0, "magnetic_order": "none"}, "notes_on_the_results": {"notes": ["Part of In 5p lies far down, among the s bands, which pull its lower mark down to −10.6 eV, and can pull its centre too, which comes out at −4.19 eV, so neither is given as a value."]}, "run_times": {"this_property": ["Our DFT code, r²SCAN+rVV10 single point with density of states (7 atoms, 5×5×5 k-mesh, 10×10×10 k-mesh for the density of states): 28 s on 16 vCPUs (AMD EPYC)."]}}